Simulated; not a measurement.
{"formula": "SnGeSi2", "space_group": "I-42d", "property": "spin–orbit splittings at the band edges", "method": {"name": "r²SCAN with spin–orbit coupling", "program": "dft", "known_error": "In our tests on 11 semiconductors with no atom heavier than tellurium, r²SCAN's split-off energies were typically 5% under the measured ones (in Carrier and Wei, arXiv:cond-mat/0403409), while its gaps are usually too narrow, and its spin splittings have had only one test against measurement (Sakano et al., arXiv:1205.3005)."}, "notes": ["The bands, and so the gap, were made self-consistent with spin–orbit coupling, with no atom moved.", "Coordinates of k are in the reciprocal axes of the conventional cell."], "structure": {"cell": {"a": 5.788, "c": 11.509}, "sites": [["Sn", "4a", 0, 0, 0], ["Ge", "4b", 0, 0, 0.5], ["Si", "8d", 0.2765, 0.25, 0.125]], "relaxed_in": "r²SCAN", "starting_structure": "a calculated one from the Alexandria database"}, "values": {"r²SCAN_gap_without_the_coupling_eV": 0.74, "r²SCAN_gap_with_the_coupling_eV": 0.67, "valence_top_at": "Γ", "conduction_bottom_at": "near k = (0, 0, 0.38)", "valence_split_off_energy_eV": 0.25, "valence_spin_splitting_meV": 0, "valence_spin_splitting_coefficient_α_eV_Å": 0.08, "conduction_spin_splitting_meV": 0}, "ground_state": {"method": "r²SCAN", "program": "dft", "energy_above_hull_meV_per_atom": 99, "magnetic_order": "none"}, "notes_on_the_results": {"notes": ["Without the coupling, the valence edge at Γ has three levels within 12 meV. With it, the second pair of levels there lies 4.9 meV lower than the first, and the third 253 meV lower. That fits one threefold level which the crystal field has split, with a split-off energy of 251 meV, though the levels' orbitals weren't examined.", "Without the coupling, the conduction edge isn't a threefold level that lies clear of the other bands, so it gets no split-off energy.", "Spins at the valence edge: the band's two branches lie within 1 meV of each other. Near Γ they part by 2αk, with a linear coefficient α of 0.08 eV Å across [0 0 1] and next to nothing along it. The spins turn the opposite way to k as k goes round the point, in Dresselhaus's pattern. Their component along any one axis makes up at most 50% of their squared length, with each direction of k weighted by its splitting squared. By the same measure, Rashba's pattern makes up 0%.", "Spins at the conduction edge: the band's two branches lie within 1 meV of each other. The edge is a valley away from the k-points at which time reversal makes them meet, so it has no linear coefficient.", "The remaining notes are on the crystal's structure and ground state.", "At its size, the gap in r²SCAN is typically 20 to 40% too narrow, by our tests, and can be under half the real one."]}, "run_times": {"this_property": ["r²SCAN+SOC single point with band energies (8 atoms, 75 k-points, with a search for the band edges over many further k-points): 17 s on 16 vCPUs (AMD EPYC)."]}}